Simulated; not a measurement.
{"formula": "Y2NiIrIn4", "space_group": "Amm2", "property": "plasma frequency and Fermi velocity", "method": {"name": "r²SCAN", "program": "The DFT code and BoltzTraP2 26.3.1", "known_error": "In our tests on 28 metals, its plasma frequencies missed the measured ones by 13% in the median and were mostly too high, most of all in the magnets Fe and FeSn, at 1.7 and 2.6 times the measured."}, "notes": ["BoltzTraP2 interpolated the bands from 228 irreducible k-points. The sums over the Fermi surface are at 300 K, without spin–orbit coupling. The plasma frequency is Drude's, unscreened. All electrons are taken to have one mean free path λ, which isn't calculated. Correlations that make electrons heavier are left out."], "structure": {"cell": {"a": 7.568, "b": 4.323, "c": 10.373}, "sites": [["Y", "2a", 0, 0, 0], ["Y", "2b", 0.5, 0, 0.1394], ["Ni", "2a", 0, 0, 0.2821], ["Ir", "2b", 0.5, 0, 0.852], ["In", "4c", 0.1931, 0, 0.7104], ["In", "4c", 0.2932, 0, 0.4235]], "relaxed_in": "r²SCAN", "starting_structure": "a calculated one from the Open Quantum Materials Database"}, "values": {"plasma_frequency_eV": 3.71, "rms_fermi_velocity_1e5_m_per_s": 4.49, "resistivity_times_mean_free_path_1e-16_ohm_m2": 17.4, "lowest_plasma_frequency_eV": 3.12, "highest_plasma_frequency_eV": 4.33, "resistivity_times_mean_free_path_along_best_axis_1e-16_ohm_m2": 13.7, "resistivity_times_mean_free_path_along_worst_axis_1e-16_ohm_m2": 22.3}, "ground_state": {"method": "r²SCAN", "program": "dft", "energy_above_hull_meV_per_atom": 8, "magnetic_order": "none"}, "notes_on_the_results": {"notes": ["The plasma frequency is 4.33 eV along b, 3.58 along c and 3.12 along a, with a root mean square of 3.71. On their own k-mesh, these sums have 0.55 states per eV and atom at the Fermi level.", "The resistivity times λ is 13.7 × 10⁻¹⁶ Ω m² along b, 18.2 along c and 22.3 along a, with a harmonic mean of 17.4."]}, "run_times": {"this_property": ["r²SCAN single point with band energies (8 atoms, 288 k-points, bands at 90 k-points): 28 s on 4 vCPUs (AMD EPYC).", "r²SCAN single point with band energies, 2 runs (8 atoms, 288 k-points): 13 s (bands at 228 k-points) and 20 s (bands at 320 k-points) on 16 vCPUs (AMD EPYC).", "BoltzTraP2, band interpolation and Boltzmann transport, 2 runs (8 atoms, 5 bands): 5 s (90 irreducible k-points) and 6 s (228 irreducible k-points) on 4 vCPUs (AMD EPYC).", "Together these used 11 vCPU-minutes."]}}